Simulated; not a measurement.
{"formula": "Cu2In2SeS3", "space_group": "C2", "property": "Bader charges", "method": {"name": "r²SCAN, with Bader's analysis of the density", "program": "our DFT code", "known_error": "In our tests on over 100 crystals, our DFT code's and VASP's mean charges of an element differed by 0.01 e in the median, and by about 0.3 e at most, in perchlorates, where our DFT code's match a calculation with all the electrons."}, "notes": ["A Bader charge is not an oxidation state: in a salt it's usually smaller, and in an alloy it also counts how the atoms share the space.", "Our own script averages the atoms' charges, and gives any maximum of the density on a bond between two like atoms of a non-metal or metalloid to those atoms.", "The remaining notes are on the crystal's structure and ground state.", "r²SCAN puts Cu's and Ag's filled d levels too high, so such a compound's gap is typically 0.6 to 1.1 eV too narrow, and can close."], "structure": {"cell": {"a": 12.567, "b": 5.592, "c": 5.586, "beta": 116.3}, "sites": [["Cu", "4c", 0.1324, 0, 0.3984], ["In", "4c", 0.1263, 0.4806, 0.8718], ["Se", "2a", 0, 0.7727, 0], ["S", "2b", 0, 0.2086, 0.5], ["S", "4c", 0.25, 0.7367, 0.7243]], "relaxed_in": "r²SCAN", "starting_structure": "a calculated one from the Open Quantum Materials Database"}, "values": {"mean_charges_e": {"Cu": 0.5, "In": 1.25, "Se": -0.77, "S": -0.91}, "mean_basin_volumes_Å3": {"Cu": 14.5, "In": 19.4, "Se": 29.9, "S": 26.1}}, "ground_state": {"method": "r²SCAN", "program": "our DFT code", "energy_above_hull_meV_per_atom": 3, "magnetic_order": "none"}, "run_times": {"this_property": ["Our DFT code, r²SCAN single point with Bader charges (8 atoms, 216 k-points): 21 s on 4 vCPUs (AMD EPYC)."]}}